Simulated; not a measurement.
{"formula": "RhSbS3", "space_group": "Pnma", "property": "lattice thermal conductivity", "of": {"temperature_K": 600}, "method": {"name": "the phonons' Boltzmann equation with three-phonon, four-phonon and isotope scattering, and wave-like tunnelling between branches, on forces from r²SCAN", "program": "The DFT code, phono3py 4.13 and FourPhonon 1.3, with our own scripts for the force constants", "known_error": "In our test of r²SCAN near 300 K on 44 crystals that are bonded in three dimensions, it lay typically 13% above single crystals' measured values and 50% above polycrystals', and one in ten was off by a factor of 2."}, "notes": ["The crystal is taken as perfectly ordered, and any mixing of its elements on one kind of site, as in a solid solution, would usually lower the conductivity, and greatly if their masses differ widely.", "The conductivity is a mean over directions, for the perfect lattice as it is at 0 K, whether or not that survives to this temperature.", "The force constants were fitted to the forces in 70 randomly displaced supercells, with Born charges found by perturbation theory with r²SCAN.", "The strongest bonds set the cubic forces' share, which says little of a loosely held atom.", "The carriers' medians are weighted by the heat that each mode carries, and that of the free path needn't be the product of the other two. These medians follow whichever modes still carry the heat, so more scattering can raise them.", "The carriers' speed along a direction is only its part that way, and the figures that name no direction are of the mean.", "Branches are counted from the lowest at each wavevector.", "The phonons' mesh has 325 wavevectors, and a listed mode's share of the heat is that of all its equivalent wavevectors together. The modes nearest Γ also stand for the longer waves that the mesh misses, so their shares, and those of the lowest frequencies, depend on the mesh.", "Tunnelling between branches is in the conductivity, and is left out of the shares of the heat and of the medians.", "Wavevectors q are in the reciprocal axes of the conventional cell.", "The values leave out spin–orbit coupling."], "caution": "The crystal's structure or ground state is in some doubt; see the notes after the results.", "structure": {"cell": {"a": 8.754, "b": 3.666, "c": 12.498}, "sites": [["Rh", "4c", 0.1637, 0.25, 0.048], ["Sb", "4c", 0.0108, 0.25, 0.6697], ["S", "4c", 0.1745, 0.25, 0.4948], ["S", "4c", 0.2989, 0.25, 0.2109], ["S", "4c", 0.4952, 0.25, 0.6014]], "relaxed_in": "r²SCAN", "starting_structure": "a calculated one from the Alexandria database"}, "values": {"conductivity_W_per_m_K": 2.5, "conductivity_by_axis_W_per_m_K": {"a": 1.2, "b": 5.3, "c": 1.0}, "isotopically_pure_conductivity_W_per_m_K": 2.5, "conductivity_in_100_nm_grains_W_per_m_K": 2.0, "conductivity_by_axis_within_one_100_nm_grain_W_per_m_K": {"a": 0.88, "b": 4.3, "c": 0.76}, "frequency_below_which_heat_is_carried_in_100_nm_grains_cm-1": {"50%": 83, "90%": 176}, "percent_of_heat_by_the_lowest_three_branches_in_100_nm_grains": 31, "lattice_thermal_diffusivity_mm2_per_s": 1.2, "isochoric_heat_capacity_MJ_per_m3_K": 2.01, "heat_carriers": {"median_free_path_nm": 9.4, "median_speed_km_per_s": 2.2, "median_lifetime_ps": 5.8, "percent_of_heat_capacity_that_carries_half_the_heat": 2.4}, "heat_carriers_along_the_best_direction": {"median_speed_km_per_s": 2.0, "median_lifetime_ps": 4.5, "percent_of_heat_capacity_that_carries_half_the_heat": 3.0}, "heat_carriers_along_the_worst_direction": {"median_speed_km_per_s": 1.5, "median_lifetime_ps": 12, "percent_of_heat_capacity_that_carries_half_the_heat": 0.21}, "frequency_below_which_heat_is_carried_cm-1": {"50%": 70, "90%": 166}, "percent_of_heat_by_frequency_cm-1": {"0 to 20": 6, "20 to 40": 25, "40 to 60": 15, "60 to 80": 8, "80 to 100": 12, "100 to 120": 8, "120 to 140": 7, "140 to 160": 5, "160 to 180": 7, "180 to 200": 2, "over 200": 5}, "percent_of_heat_by_branch": {"1": 14, "2": 15, "3": 13, "4": 3, "5": 4, "6": 3, "7 to 60": 48}, "modes_that_carry_the_most_heat": [{"branch": 3, "at": "q = (0, 1/13, 1/5)", "equivalent_wavevectors": 4, "frequency_cm-1": 41, "speed_km_per_s": 4.7, "lifetime_ps": 20, "percent_of_heat": 3.9}, {"branch": 3, "at": "q = (0, 1/13, 0)", "equivalent_wavevectors": 2, "frequency_cm-1": 37, "speed_km_per_s": 5.1, "lifetime_ps": 23, "percent_of_heat": 3.3}, {"branch": 2, "at": "q = (0, 1/13, 1/5)", "equivalent_wavevectors": 4, "frequency_cm-1": 26, "speed_km_per_s": 3.0, "lifetime_ps": 26, "percent_of_heat": 2.0}, {"branch": 1, "at": "q = (1/5, 1/13, 1/5)", "equivalent_wavevectors": 8, "frequency_cm-1": 26, "speed_km_per_s": 2.4, "lifetime_ps": 20, "percent_of_heat": 1.8}, {"branch": 2, "at": "q = (0, 1/13, 0)", "equivalent_wavevectors": 2, "frequency_cm-1": 23, "speed_km_per_s": 3.2, "lifetime_ps": 31, "percent_of_heat": 1.8}, {"branch": 1, "at": "q = (0, 1/13, 0)", "equivalent_wavevectors": 2, "frequency_cm-1": 16, "speed_km_per_s": 2.3, "lifetime_ps": 61, "percent_of_heat": 1.8}, {"branch": 1, "at": "q = (1/5, 1/13, 0)", "equivalent_wavevectors": 4, "frequency_cm-1": 25, "speed_km_per_s": 2.4, "lifetime_ps": 28, "percent_of_heat": 1.5}, {"branch": 3, "at": "q = (1/5, 1/13, 0)", "equivalent_wavevectors": 4, "frequency_cm-1": 48, "speed_km_per_s": 4.1, "lifetime_ps": 9.7, "percent_of_heat": 1.5}], "heat_capacity_weighted_anharmonic_linewidth_percent_of_frequency": 2.7, "cubic_forces_at_classical_thermal_displacements_percent_of_harmonic": 22, "four_phonon_percent_of_heat_carrying_phonons_scattering": 14, "tunnelling_percent_of_conductivity": 8}, "ground_state": {"method": "r²SCAN", "program": "dft", "energy_above_hull_meV_per_atom": 12, "magnetic_order": "none"}, "notes_on_the_results": {"notes": ["The conductivity would be 20% higher without four-phonon scattering, and 1% lower in the relaxation-time approximation.", "Our own correction for the longest sound waves, which phono3py's mesh samples poorly, gives 11% of the conductivity.", "The grains' walls are taken to scatter every phonon. The conductivity in grains includes 0.19 W/(m K) of tunnelling, which was calculated again with the walls' scattering added to the modes' widths. The values by axis within one grain include tunnelling.", "Tunnelling isn't calculated again for the mean values without four-phonon scattering and with one isotope of each element, but is held at 0.19 W/(m K).", "By the fitted force constants, the lowest optical mode at Γ is 49 cm⁻¹, moving the atoms mostly along b, with 44% of its kinetic energy on Sb, 31% on Rh and 25% on S; and the lowest mode of the waves that double the cell, at q = (0, 0, 1/2), is 29 cm⁻¹, moving the atoms mostly along b, with 42% of its kinetic energy on Sb, 31% on Rh and 28% on S. Under 40 cm⁻¹ the fit can be off by tens of cm⁻¹, and can hide a weak instability. A mode can be low because its atoms are heavy, so these shares needn't show which atom is held most loosely.", "A separate calculation of its harmonic spectrum, by frozen waves, found no imaginary mode at its own wavevectors.", "The remaining notes are on the crystal's structure and ground state.", "Without spin–orbit coupling, a narrow gap in r²SCAN of a compound of Sb, Te, Hg or Tl can be too wide as well as too narrow."]}, "run_times": {"this_property": ["Drawing of randomly displaced supercells: 1 s on 4 vCPUs (AMD EPYC).", "r²SCAN single point, 74 runs: from 7 s (60 atoms, 2×2×2 k-mesh) to 1.7 min (100 atoms, 2×2×2 k-mesh) on 16 vCPUs, summing to 38 min.", "r²SCAN DFPT permittivity and Born charges with their ground state (20 atoms, 60 k-points, further k-points of its own for the field's response): 56 s on 16 vCPUs (AMD EPYC).", "phono3py and FourPhonon, phonon Boltzmann transport with three-phonon scattering and randomly sampled four-phonon processes, after a fit of force constants to given forces (20 atoms, 325 three-phonon q-points): 3.5 min on 16 vCPUs (AMD EPYC).", "Together these used 11 vCPU-hours."]}}